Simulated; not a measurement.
{"formula": "DyCuGe", "space_group": "P6_3mc", "property": "the elastic constants, and the bulk, shear and Young's moduli, in a hybrid", "method": {"name": "small strains in a hybrid, starting from the crystal as relaxed in r²SCAN0", "program": "dft", "run_in": "r²SCAN0", "as_run": ["The DFT code strained the relaxed crystal in r²SCAN0. Its stresses are corrected for a coarse k-mesh by runs of r²SCAN. r²SCAN has next to no gap there, so a second coarse mesh checks that correction. With unscreened exchange a metal's shear constants may be further off."], "by_quantity": ["bulk modulus: r²SCAN0, Hill's mean"], "in_general": "The crystal is strained slightly along each independent direction, in the hybrid that relaxed it and its own magnetic order. Each cell's atoms are relaxed on a coarse k-mesh, and r²SCAN's change of stress on a fine one corrects for that, except in a magnetic or correlated insulator, or where a strain nearly closes r²SCAN's gap. The moduli are Hill's means at 0 K. The DFT code relaxes the crystal and each strained cell's atoms, and gives the stresses. Our own scripts combine them and fit the constants.", "caveats": ["Those differ slightly, which adds to the error of any difference between the runs, and can by itself fail a check.", "Our PAW files hold the 4f electrons of Dy in the core, as those of a trivalent ion, so its 4f moments and levels are left out unless a method treats that shell by name."]}, "notes": ["The DFT code strained the relaxed crystal in r²SCAN0. Its stresses are corrected for a coarse k-mesh by runs of r²SCAN. r²SCAN has next to no gap there, so a second coarse mesh checks that correction. With unscreened exchange a metal's shear constants may be further off."], "structure": {"cell": {"a": 4.225, "c": 7.256}, "sites": [["Dy", "2a", 0, 0, 0], ["Cu", "2b", "1/3", "2/3", 0.2235], ["Ge", "2b", "1/3", "2/3", 0.7747]], "relaxed_in": "r²SCAN0", "starting_structure": "a calculated one from the Materials Project"}, "values": {"bulk_modulus_in_GPa": 93, "shear_modulus_in_GPa": 62, "Young's_modulus_in_GPa": 152}, "notes_on_the_results": {"notes": ["Elastic constants in GPa (atoms relaxed under strains of about 2%, x along a and y in the plane of a and b): C₁₁ = 213, C₁₂ = 64.2, C₁₃ = 66.6, C₃₃ = 90.1, C₄₄ = 78.8.", "A polycrystal, by Hill's mean: bulk modulus 92.8 GPa, shear modulus 61.7 GPa, Young's modulus 152 GPa, Poisson's ratio 0.23.", "With 196 k-points on the coarse mesh in place of 144, the bulk and shear moduli are 92.8 and 62.1 GPa, and single strains' stiffnesses move by up to 1%.", "Held at r²SCAN0's lattice and not its own, and with its atoms relaxed, r²SCAN gives a bulk modulus of 93.9 GPa and a shear modulus of 57.8 GPa."], "on_the_method": {"caveats": ["With 196 k-points on the coarse mesh in place of 144, the bulk and shear moduli are 92.8 and 62.1 GPa, and single strains' stiffnesses move by up to 1%."]}}, "run_times": {"this_calculation": ["r²SCAN relaxation in a fixed cell for the elastic constants, 5 runs (6 atoms, 2,560 k-points): from 40 s (4 steps) to 6.0 min (5 steps) on 16 vCPUs, summing to 13 min.", "r²SCAN0 relaxation in a fixed cell for the elastic constants, 4 runs (6 atoms, 144 k-points): from 93 s (4 steps) to 7.8 min (5 steps) on 16 vCPUs, summing to 20 min.", "r²SCAN single point for the elastic constants, 8 runs (6 atoms): from 8 s (144 k-points) to 17 s (196 k-points) on 4 vCPUs (Intel Xeon), summing to 97 s.", "r²SCAN single point for the elastic constants, 2 runs (6 atoms, 2,560 k-points): 53 to 55 s each on 4 vCPUs (Intel Xeon).", "r²SCAN single point for the elastic constants, 2 runs (6 atoms, 2,560 k-points): 63 to 71 s each on 16 vCPUs (Intel Xeon).", "r²SCAN0 single point for the elastic constants, 4 runs (6 atoms, 196 k-points): 45 s to 2.8 min each on 16 vCPUs, summing to 6.4 min.", "Together these used 11 vCPU-hours."]}}